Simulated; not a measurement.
{"formula": "Mg3CuSn", "space_group": "Pmma", "property": "Mössbauer parameters", "of": {"nucleus": "119Sn"}, "method": {"name": "r²SCAN", "program": "dft", "known_error": "In our tests its isomer shifts missed 27 measured ones by 0.12 mm/s on average, and its splittings were typically a quarter off, and too large for tin(II)."}, "notes": ["The parameters are for atoms at rest. Velocities are for the γ ray of 23.87 keV. The splitting has the sign of eQVzz, for the excited level's tabulated quadrupole moment Q of −132 mb (Stone, IAEA, INDC(NDS)-0833, 2021).", "The isomer shift is against CaSnO₃ or SnO₂, from the density at the nucleus by a straight line that is fitted to the measured shifts of 27 sites. How well it ranks similar crystals hasn't been tested.", "Spin–orbit coupling is left out, which can move the gradients at and beside Sn. In our tests it moved some heavy elements' by next to nothing, and Bi's in Bi₂Se₃ by over half."], "structure": {"cell": {"a": 8.727, "b": 3.063, "c": 7.642}, "sites": [["Mg", "2e", 0.25, 0, 0.0612], ["Mg", "4i", 0.0469, 0, 0.7122], ["Cu", "2b", 0, 0.5, 0], ["Sn", "2f", 0.25, 0.5, 0.4411]], "relaxed_in": "r²SCAN", "starting_structure": "a calculated one from the Alexandria database"}, "values": {"sites": {"Sn": {"isomer_shift_mm_per_s": 2.34, "quadrupole_splitting_mm_per_s": -0.71, "Vzz_1e21_V_per_m2": 8.41, "asymmetry": 0.3, "Vzz_axis": "along b (towards a neighbouring Sn)"}}}, "ground_state": {"method": "r²SCAN", "program": "dft", "energy_above_hull_meV_per_atom": 172, "magnetic_order": "none"}, "notes_on_the_results": {"notes": ["By Löwdin's projections, Sn's valence shell holds 1.76 s and 3.73 p electrons, of which the p orbital along the axis of Vzz holds 0.96 electrons, and the two across it 1.38 each on average. These counts move charge from anions to cations, so they compare only between sites with like neighbours, and to about 0.03 electron. In our tests such counts followed large changes of a gradient, but not always those of about 10%. In a few test crystals an s electron was worth about +3.6 mm/s of shift, and a p electron −0.4."]}, "run_times": {"this_property": ["r²SCAN single point with electric field gradients, 2 runs (10 atoms): 22 s (900 k-points) and 44 s (1,904 k-points) on 16 vCPUs (Intel Xeon).", "r²SCAN single point (10 atoms, 440 k-points): 82 s on 4 vCPUs (Intel Xeon).", "Together these used 23 vCPU-minutes."]}}